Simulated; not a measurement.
{"formula": "CsFeBP2O8(OH)", "space_group": "P2_1/c", "property": "magnetic ordering temperature, exchange couplings and magnons", "method": {"name": "r²SCAN+U (U = 2.5 eV on Fe) fit to collinear orders' energies, with a classical Monte Carlo", "program": "The DFT code and UppASD 6.0.2", "known_error": "On oxides and fluorides with a U it was mostly too low, and came within a quarter of the measured ordering temperature for 7 of 9 in our first test but only 1 of 11 in a second, where it gave 0.1 to 2 times the measured one, and it was far too high for a ferromagnetic iodide."}, "notes": ["These values belong to the calculated collinear order, which may well not be the real one, and another order would have others.", "The couplings are from the energies of collinear orders, with the relaxed crystal held. 14 runs were made, in cells of up to 120 atoms. The k-meshes have 8 to 18 points.", "The magnons are from linear spin-wave theory without anisotropy.", "The Curie–Weiss temperature is much rougher than an ordering temperature, and can have the wrong sign where couplings compete.", "A coupling's neighbours are the number of such pairs that an atom of its first site has, on average.", "With the same couplings, quantum spins S would have mean-field and Curie–Weiss temperatures (S + 1)/S times as large as these classical ones.", "With a U the couplings and magnons may still be too strong. Classical spins order too low, which can hide that in the temperature.", "The remaining notes are on the crystal's structure and ground state.", "In our tests on oxides, the gap in r²SCAN with a U missed measured ones by 0.5 eV on average, and was about as often too wide as too narrow.", "r²SCAN+U can choose the wrong magnetic order, or give one to a crystal that really has none."], "structure": {"cell": {"a": 9.436, "b": 8.641, "c": 9.825, "beta": 103.13}, "sites": [["Cs", "4e", 0.1938, 0.1108, 0.0559], ["Fe", "4e", 0.204, 0.6562, 0.9307], ["H", "4e", 0.4043, 0.0646, 0.511], ["B", "4e", 0.3409, 0.0433, 0.6974], ["P", "4e", 0.0746, 0.569, 0.203], ["P", "4e", 0.4185, 0.7321, 0.7174], ["O", "4e", 0.0717, 0.5099, 0.8105], ["O", "4e", 0.0843, 0.6641, 0.0748], ["O", "4e", 0.1012, 0.665, 0.3374], ["O", "4e", 0.1964, 0.0592, 0.7263], ["O", "4e", 0.3183, 0.0378, 0.543], ["O", "4e", 0.3445, 0.6317, 0.8077], ["O", "4e", 0.3543, 0.7154, 0.5621], ["O", "4e", 0.4177, 0.1849, 0.7528], ["O", "4e", 0.4211, 0.5945, 0.263]], "relaxed_in": "r²SCAN+U (U = 2.5 eV on Fe)", "starting_structure": "a measured one from the Crystallography Open Database"}, "values": {"neel_temperature_K": 20, "mean_field_temperature_K": 48, "curie_weiss_temperature_K": -63, "model_keeps_the_order": true, "magnon_bandwidth_meV": 5.7, "fastest_magnon_speed_km_per_s": 2.5, "slowest_magnon_speed_km_per_s": 1.0, "mean_spins_with_what_they_induce_μB": {"Fe": 5.0}, "chief_couplings": [{"pair": "Fe–Fe", "distance_Å": 5.13, "neighbours": 1, "spins": "parallel", "J_meV": -2.03}, {"pair": "Fe–Fe", "distance_Å": 5.17, "neighbours": 2, "spins": "opposed", "J_meV": -2.1}, {"pair": "Fe–Fe", "distance_Å": 6.07, "neighbours": 1, "spins": "parallel", "J_meV": 0.03}, {"pair": "Fe–Fe", "distance_Å": 6.32, "neighbours": 2, "spins": "opposed", "J_meV": -4.96}, {"pair": "Fe–Fe", "distance_Å": 7.37, "neighbours": 1, "spins": "parallel", "J_meV": -0.02}, {"pair": "Fe–Fe", "distance_Å": 8.46, "neighbours": 2, "spins": "opposed", "J_meV": -0.11}]}, "ground_state": {"method": "r²SCAN+U", "program": "dft", "energy_above_hull_meV_per_atom": 0, "magnetic_order": "antiferromagnetic"}, "notes_on_the_results": {"notes": ["They are fitted to E = −Σ J e·e over pairs of unit vectors, so a positive J favours parallel spins. There are 7 couplings, out to 8.5 Å, which take in those of longer bonds. Of the couplings, 1 is too small to tell from none, and taken as none. The fit misses the energies by 0.01 meV per spin, where those energies span 14 meV per spin.", "All of one atom's couplings add up to: Fe +12.3 meV. In such a sum each counts as positive where it favours this order. In the model, parallel spins lie 14 meV per spin above this order, with the structure held.", "In the model this order is stable against every small turn, so no spiral, canting or other order lies lower."]}, "run_times": {"this_property": ["r²SCAN+U single point, 14 runs (spin-polarised): from 23 s (120 atoms, 9 k-points) to 52 s (120 atoms, 8 k-points) on 16 vCPUs (AMD EPYC), summing to 7.4 min.", "UppASD, classical Heisenberg Monte Carlo temperature scan with the model's ground state and spin waves (4 spins and 18 couplings per cell, supercells of some thousands of spins): 23 s on 16 vCPUs (Intel Xeon).", "Together these used 2.1 vCPU-hours."]}}